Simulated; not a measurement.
{"material": "amorphous Nb₀.₈Zr₀.₂O₂.₄ on GaN", "family": "amorphous insulators on GaN and silicon carbide", "design": {"channel": "GaN", "host": "Nb", "guest": "Zr", "share": 0.2, "nitrogen": 0}, "what": "one cell of amorphous Nb₀.₈Zr₀.₂O₂.₄", "formula": "Nb24Zr6O72", "method": "Quenched from the melt with the learned potential PET-MAD, which also gave the vibrations, and relaxed with its cell in r²SCAN (our DFT code). The gap with vibrations is from one snapshot, so its difference from the gap at rest is noisy. A gap is at Γ. It passes over one filled level for every 20 anions, and up to as many empty ones that are spread over fewer than ten atoms. Our DFT code is version 0.2.0, and VASP is version 6.6.1, in our patched build r10. PET-MAD gives forces in two ways, as the gradient of its energy and by a quicker direct prediction, which needn't agree with it. This cell was quenched with the gradient, and the glasses in the method's own check against measurements with the direct forces. The optical permittivity is from r²SCAN in VASP.", "check_against_measurements": {"summary": "Barriers for holes were compared with 18 photoemission values from three groups, mostly of simple oxides on GaN. A change of insulator within one group's values was 0.63 eV off, against 1.03 eV for predicting no change, but among the metal oxides alone it was hardly better than predicting no change. Barriers for electrons failed the same check (1.6 eV off, no better than no change), and oxynitrides, the interface's own dipole and the other properties are unchecked.", "properties": {"barrier for holes": {"bar": "missed, with an error in a change of 0.63 eV, where 0.5 was allowed and predicting no change gives 1.03", "least_change_taken_as_resolved": "0.65 eV"}}, "failed": {"barrier for electrons": "an error in a change of 1.63 eV, against a bar of 0.50 and 1.60 for predicting no change"}}, "known_limit": "Against 12 measured cases on GaN and SiC, ten of this method's conduction edges were within about 0.8 eV, as often high as low. MgO's was about 3 eV too low, and that of an oxide of Al and Ti 1.5 eV too high. So a change in the barrier for electrons between insulators was no better than predicting none.", "caveats": ["By our own rule, a cell is partly crystallised if its cations' strongest Bragg peak is over half a perfect crystal's. Glassy ones have 0.15 to 0.4 of it, and some lie between.", "The hybrid's gaps of these glasses can miss those of real films by about 2 eV either way. Silica's is 9.9 eV against a measured 8.9 (Afanas'ev and Stesmans, 2000), and MgO's barriers on GaN are 2.3 eV for holes and 0.1 for electrons, against a measured 1.2 and 2.8 (Supardan and colleagues, 2019)."], "quench_ps": 14.1, "partly_crystallised": false, "density_g_cm3": 3.903, "optical_permittivity_zz": 4.2, "gap_ev": {"r2scan": 3.392, "hse06": 4.426, "dielectric_dependent_pbe0": 5.082, "dielectric_dependent_pbe0_with_vibrations": 4.791}, "cations": {"Nb": {"anions_around": 5.583, "median_bond_angstrom": 1.963}, "Zr": {"anions_around": 5.667, "median_bond_angstrom": 2.101}}, "largest_force_left_ev_angstrom": 0.054, "structure_from_learned_potential": {"lattice_angstrom": [[11.956, 0.0, 0.0], [0.0, 11.956, 0.0], [0.0, 0.0, 11.956]], "sites_fractional": [["O", 0.8677, 0.3772, 0.3969], ["Nb", 0.9554, 0.5026, 0.485], ["Nb", 0.4687, 0.3867, 0.4633], ["Nb", 0.1317, 0.5719, 0.228], ["O", 0.0687, 0.0863, 0.7363], ["O", 0.8109, 0.576, 0.4146], ["O", 0.3339, 0.37, 0.0176], ["Nb", 0.6176, 0.1402, 0.3834], ["Nb", 0.1607, 0.8221, 0.9668], ["O", 0.5196, 0.8767, 0.4788], ["O", 0.7554, 0.0755, 0.3738], ["O", 0.1231, 0.8316, 0.5771], ["Nb", 0.9517, 0.6219, 0.9968], ["Zr", 0.915, 0.4333, 0.7367], ["O", 0.6542, 0.7235, 0.3686], ["O", 0.2023, 0.9389, 0.8665], ["O", 0.6345, 0.1104, 0.5374], ["O", 0.4005, 0.1382, 0.7547], ["Nb", 0.673, 0.7721, 0.213], ["O", 0.8985, 0.9758, 0.1131], ["Zr", 0.8081, 0.7531, 0.4537], ["Nb", 0.2812, 0.818, 0.6739], ["O", 0.887, 0.7432, 0.0612], ["O", 0.8985, 0.7611, 0.717], ["O", 0.1892, 0.7089, 0.7381], ["O", 0.217, 0.2172, 0.6525], ["O", 0.3932, 0.8101, 0.7958], ["O", 0.4975, 0.6323, 0.6441], ["O", 0.6247, 0.1894, 0.2168], ["Nb", 0.4851, 0.7128, 0.8764], ["O", 0.8901, 0.1568, 0.583], ["O", 0.8338, 0.4539, 0.5916], ["Zr", 0.7488, 0.8242, 0.735], ["O", 0.821, 0.8166, 0.2791], ["O", 0.8591, 0.9125, 0.4982], ["O", 0.8049, 0.9092, 0.8802], ["O", 0.3703, 0.4665, 0.5589], ["Nb", 0.211, 0.0743, 0.7718], ["O", 0.2303, 0.4508, 0.2006], ["O", 0.6426, 0.523, 0.9602], ["O", 0.0127, 0.3034, 0.7371], ["O", 0.7918, 0.3421, 0.811], ["Nb", 0.3728, 0.2609, 0.9184], ["O", 0.6927, 0.4416, 0.2566], ["O", 0.333, 0.8862, 0.2071], ["O", 0.5298, 0.8322, 0.2209], ["Nb", 0.5983, 0.2194, 0.0712], ["O", 0.0291, 0.5335, 0.635], ["O", 0.3554, 0.7564, 0.5623], ["Nb", 0.3763, 0.247, 0.6521], ["O", 0.0228, 0.7073, 0.2368], ["O", 0.4797, 0.7496, 0.0254], ["Zr", 0.5254, 0.7087, 0.4913], ["O", 0.2885, 0.9549, 0.4162], ["O", 0.413, 0.3894, 0.3166], ["O", 0.0915, 0.8781, 0.0895], ["O", 0.7383, 0.9784, 0.6759], ["O", 0.6667, 0.6366, 0.1469], ["O", 0.9135, 0.5528, 0.8588], ["Nb", 0.6597, 0.3924, 0.8664], ["O", 0.547, 0.2877, 0.8898], ["O", 0.6205, 0.3044, 0.4234], ["O", 0.2437, 0.6749, 0.2366], ["O", 0.0541, 0.7257, 0.9112], ["O", 0.6267, 0.7477, 0.8265], ["Nb", 0.0455, 0.2211, 0.6037], ["Nb", 0.3793, 0.7478, 0.1663], ["Nb", 0.4237, 0.9054, 0.358], ["O", 0.4279, 0.5682, 0.8455], ["O", 0.2689, 0.9789, 0.6542], ["O", 0.06, 0.5202, 0.3611], ["Nb", 0.3903, 0.4349, 0.1639], ["O", 0.5126, 0.3444, 0.6345], ["O", 0.2431, 0.1763, 0.8989], ["Nb", 0.7063, 0.4808, 0.1017], ["O", 0.502, 0.0452, 0.3339], ["Nb", 0.7281, 0.436, 0.4051], ["O", 0.6954, 0.751, 0.5797], ["O", 0.4514, 0.1708, 0.0313], ["Nb", 0.7794, 0.9734, 0.0153], ["O", 0.038, 0.9213, 0.3209], ["O", 0.0388, 0.3464, 0.5191], ["Nb", 0.7875, 0.047, 0.5448], ["O", 0.5769, 0.5132, 0.4622], ["O", 0.4174, 0.7357, 0.3517], ["O", 0.5316, 0.3731, 0.1167], ["O", 0.8524, 0.5129, 0.0824], ["O", 0.3613, 0.3594, 0.779], ["O", 0.7173, 0.3326, 0.029], ["Zr", 0.1295, 0.9518, 0.4591], ["O", 0.6875, 0.8774, 0.0887], ["O", 0.408, 0.2349, 0.4938], ["O", 0.2752, 0.7416, 0.0293], ["Nb", 0.9706, 0.8467, 0.2029], ["Zr", 0.0369, 0.7038, 0.6563], ["Nb", 0.4637, 0.4953, 0.702], ["O", 0.0722, 0.5608, 0.0775], ["O", 0.6949, 0.1081, 0.0036], ["O", 0.9594, 0.6777, 0.5016], ["O", 0.4294, 0.5788, 0.1605], ["O", 0.617, 0.4811, 0.7455], ["O", 0.092, 0.1012, 0.5011]]}, "structure_after_r2scan": {"lattice_angstrom": [[11.868, -0.09, -0.201], [-0.09, 11.912, -0.103], [-0.201, -0.103, 11.831]], "sites_fractional": [["O", 0.8843, 0.3954, 0.3833], ["Nb", 0.9704, 0.5144, 0.478], ["Nb", 0.479, 0.3882, 0.4602], ["Nb", 0.1309, 0.5751, 0.2188], ["O", 0.0771, 0.0807, 0.7101], ["O", 0.8193, 0.5819, 0.4298], ["O", 0.3338, 0.3851, 0.0099], ["Nb", 0.5907, 0.133, 0.3957], ["Nb", 0.1613, 0.8014, 0.9361], ["O", 0.5005, 0.8811, 0.4932], ["O", 0.7214, 0.0498, 0.3731], ["O", 0.1209, 0.8365, 0.6049], ["Nb", 0.9444, 0.6085, 0.994], ["Zr", 0.9044, 0.4147, 0.7305], ["O", 0.6558, 0.7285, 0.3708], ["O", 0.1966, 0.9424, 0.8635], ["O", 0.639, 0.1173, 0.5472], ["O", 0.4007, 0.1492, 0.7634], ["Nb", 0.6706, 0.773, 0.212], ["O", 0.8995, 0.9744, 0.1155], ["Zr", 0.8181, 0.7555, 0.4518], ["Nb", 0.2843, 0.8261, 0.6704], ["O", 0.8791, 0.7378, 0.0428], ["O", 0.8953, 0.7647, 0.7205], ["O", 0.199, 0.7285, 0.7685], ["O", 0.2248, 0.2238, 0.634], ["O", 0.4032, 0.8201, 0.7947], ["O", 0.5131, 0.6333, 0.6411], ["O", 0.5983, 0.1877, 0.232], ["Nb", 0.4907, 0.7207, 0.8758], ["O", 0.8908, 0.1678, 0.561], ["O", 0.8176, 0.4313, 0.5838], ["Zr", 0.7513, 0.833, 0.7377], ["O", 0.8241, 0.8115, 0.2759], ["O", 0.8934, 0.9218, 0.4891], ["O", 0.7997, 0.9318, 0.879], ["O", 0.378, 0.4607, 0.5555], ["Nb", 0.2151, 0.0725, 0.7709], ["O", 0.2304, 0.4516, 0.2017], ["O", 0.6598, 0.5192, 0.9697], ["O", 0.0138, 0.2948, 0.7272], ["O", 0.791, 0.3212, 0.8134], ["Nb", 0.3697, 0.271, 0.9112], ["O", 0.6973, 0.4431, 0.2724], ["O", 0.3253, 0.8881, 0.2108], ["O", 0.5281, 0.8348, 0.2229], ["Nb", 0.5862, 0.2245, 0.084], ["O", 0.0158, 0.5346, 0.6455], ["O", 0.3466, 0.7415, 0.5673], ["Nb", 0.385, 0.2486, 0.6467], ["O", 0.0069, 0.6879, 0.2212], ["O", 0.4856, 0.7546, 0.0281], ["Zr", 0.5311, 0.7201, 0.4919], ["O", 0.2521, 0.9243, 0.4343], ["O", 0.4171, 0.386, 0.3132], ["O", 0.0826, 0.8496, 0.0612], ["O", 0.7603, 0.9827, 0.6662], ["O", 0.6635, 0.6327, 0.1533], ["O", 0.8936, 0.5294, 0.8625], ["Nb", 0.6698, 0.386, 0.8797], ["O", 0.5449, 0.2926, 0.895], ["O", 0.63, 0.3007, 0.4302], ["O", 0.2384, 0.6812, 0.2231], ["O", 0.0402, 0.7021, 0.8861], ["O", 0.634, 0.7535, 0.8308], ["Nb", 0.0575, 0.2248, 0.5887], ["Nb", 0.3842, 0.7546, 0.1624], ["Nb", 0.3884, 0.9014, 0.3723], ["O", 0.435, 0.574, 0.8428], ["O", 0.2935, 0.9863, 0.6598], ["O", 0.0781, 0.5354, 0.3708], ["Nb", 0.3867, 0.4406, 0.1622], ["O", 0.5224, 0.3456, 0.6361], ["O", 0.234, 0.1898, 0.8887], ["Nb", 0.7139, 0.4773, 0.1207], ["O", 0.4648, 0.0444, 0.3511], ["Nb", 0.7402, 0.4265, 0.4293], ["O", 0.7015, 0.7679, 0.5748], ["O", 0.4385, 0.18, 0.0315], ["Nb", 0.7734, 0.981, 0.0207], ["O", 0.0444, 0.9032, 0.3034], ["O", 0.0474, 0.3561, 0.5145], ["Nb", 0.7916, 0.0516, 0.5335], ["O", 0.5883, 0.5095, 0.4645], ["O", 0.4113, 0.7374, 0.3509], ["O", 0.5335, 0.381, 0.1202], ["O", 0.8632, 0.5104, 0.103], ["O", 0.3654, 0.3662, 0.7708], ["O", 0.7195, 0.3276, 0.0432], ["Zr", 0.0798, 0.9398, 0.4674], ["O", 0.6877, 0.8723, 0.0827], ["O", 0.427, 0.2266, 0.4901], ["O", 0.2799, 0.7435, 0.0157], ["Nb", 0.9711, 0.8345, 0.1809], ["Zr", 0.0389, 0.7026, 0.684], ["Nb", 0.4781, 0.498, 0.7028], ["O", 0.0824, 0.5587, 0.061], ["O", 0.6821, 0.1102, 0.0221], ["O", 0.9755, 0.6893, 0.5097], ["O", 0.4245, 0.5865, 0.1645], ["O", 0.6276, 0.4805, 0.7577], ["O", 0.0845, 0.1, 0.4824]]}, "run_times": ["r²SCAN and HSE06 on the channel's crystal in our DFT code (4 atoms): 11 s on 16 vCPUs (Intel Xeon).", "melt and quench of the insulator on the channel with PET-MAD, 10 runs (279 atoms): 757 to 2,147 s each on 16 vCPUs (AMD EPYC, Intel Xeon).", "r²SCAN relaxation of the stack in our DFT code, 10 runs (369 atoms): 416 to 906 s each on 16 vCPUs (AMD EPYC, Intel Xeon).", "melt, quench and vibrations of the glass with PET-MAD, on its energy's gradient, 6 runs (102 atoms): 3,390 to 3,576 s each on 4 vCPUs (AMD EPYC).", "r²SCAN relaxation of the glass in our DFT code, 6 runs (102 atoms): 230 to 546 s each on 16 vCPUs (AMD EPYC, Intel Xeon).", "levels of the glass in our DFT code, once with HSE06 and twice with dielectric-dependent PBE0, 6 runs (102 atoms): 256 to 378 s each on 16 vCPUs (AMD EPYC, Intel Xeon)."]}